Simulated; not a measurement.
{"formula": "ErMoO4Cl", "space_group": "C2/m", "property": "shifts of the vibrations at Γ with pressure", "method": {"name": "harmonic modes at Γ, from force constants by perturbation theory in r²SCAN, in cells with 2% less and more volume, with the shape and atoms relaxed", "program": "Our DFT code, with our own scripts for the modes and their slopes", "known_error": "In our tests on 14 insulators without moments, half of 62 measured slopes, all under 10 cm⁻¹ per GPa, were met within 0.4, and nine in ten within 1.1."}, "notes": ["A Grüneisen parameter is −d ln ν/d ln V, and a slope is that times the frequency over the bulk modulus, both at zero pressure and 0 K.", "In our tests, two codes' Grüneisen parameters differed by up to 0.15 for lines above 170 cm⁻¹, and mostly by up to 0.4 for those from 90 to 150, and none under 90 was compared. For a line near 90 cm⁻¹ that pressure softens fast, they were −5.9 and −4.4.", "Polar modes are taken at their transverse frequencies.", "The cell's angles change too, so the axes' changes needn't add up to the volume's.", "Our tests of these vibrations against measurement had no crystal with a partly filled 4f shell in the core.", "The remaining notes are on the crystal's structure and ground state.", "Er is calculated as trivalent, with its 4f electrons held in the core, so their moment and levels are left out. Its PAW file is pslibrary's, regenerated with an added f projector that was set by agreement with VASP.", "The gap in r²SCAN is usually too narrow, but the 4f levels that are left out, above all Pr's and Tb's, can really lie inside a wide gap, and make the real one narrower still."], "structure": {"cell": {"a": 10.157, "b": 7.162, "c": 6.785, "beta": 107.41}, "sites": [["Er", "4i", 0.2229, 0, 0.1105], ["Mo", "4i", 0.3626, 0, 0.7314], ["O", "4i", 0.2954, 0, 0.4636], ["O", "4i", 0.4569, 0, 0.1989], ["O", "8j", 0.2006, 0.309, 0.1534], ["Cl", "4i", 0.0093, 0, 0.7645]], "relaxed_in": "r²SCAN", "starting_structure": "a calculated one from the Materials Project"}, "values": {"highest_mode_slope_cm-1_per_GPa": 7.2, "highest_mode_gruneisen_parameter": 0.61, "least_gruneisen_parameter_of_modes_from_50_cm-1": -2.5, "modes": [{"frequency_cm-1": 55, "symmetry": "Bg", "allowed_in": "Raman", "gruneisen_parameter": 1.5, "slope_cm-1_per_GPa": 1.0, "kinetic_energy_and_motion": "Cl 69%, Er 18%"}, {"frequency_cm-1": 75, "symmetry": "Au", "allowed_in": "infrared", "gruneisen_parameter": -2.5, "slope_cm-1_per_GPa": -2.3, "kinetic_energy_and_motion": "Cl 67%, O 22%"}, {"frequency_cm-1": 90, "symmetry": "Ag", "allowed_in": "Raman", "gruneisen_parameter": 2.5, "slope_cm-1_per_GPa": 2.8, "kinetic_energy_and_motion": "Er 79%"}, {"frequency_cm-1": 92, "symmetry": "Bg", "allowed_in": "Raman", "gruneisen_parameter": -0.1, "slope_cm-1_per_GPa": -0.2, "kinetic_energy_and_motion": "Mo 32%, Er 28%, O 23%"}, {"frequency_cm-1": 106, "symmetry": "Ag", "allowed_in": "Raman", "gruneisen_parameter": -1.5, "slope_cm-1_per_GPa": -1.9, "kinetic_energy_and_motion": "O 59%, Mo 17%, Er 16%; turns MoO₄ groups"}, {"frequency_cm-1": 109, "symmetry": "Bg", "allowed_in": "Raman", "gruneisen_parameter": 0.7, "slope_cm-1_per_GPa": 0.9, "kinetic_energy_and_motion": "O 59%, Er 29%"}, {"frequency_cm-1": 120, "symmetry": "Ag", "allowed_in": "Raman", "gruneisen_parameter": 0.6, "slope_cm-1_per_GPa": 0.8, "kinetic_energy_and_motion": "Er 62%, O 23%"}, {"frequency_cm-1": 131, "symmetry": "Bu", "allowed_in": "infrared", "gruneisen_parameter": 2.3, "slope_cm-1_per_GPa": 3.7, "kinetic_energy_and_motion": "Cl 40%, O 24%, Mo 22%"}, {"frequency_cm-1": 133, "symmetry": "Au", "allowed_in": "infrared", "gruneisen_parameter": -2.2, "slope_cm-1_per_GPa": -3.5, "kinetic_energy_and_motion": "O 87%; turns MoO₄ groups"}, {"frequency_cm-1": 152, "symmetry": "Au", "allowed_in": "infrared", "gruneisen_parameter": 1.1, "slope_cm-1_per_GPa": 1.9, "kinetic_energy_and_motion": "Er 38%, O 36%, Mo 17%"}, {"frequency_cm-1": 156, "symmetry": "Bu", "allowed_in": "infrared", "gruneisen_parameter": 2.4, "slope_cm-1_per_GPa": 4.5, "kinetic_energy_and_motion": "Er 53%, Mo 22%, O 20%"}, {"frequency_cm-1": 167, "symmetry": "Ag", "allowed_in": "Raman", "gruneisen_parameter": 1.6, "slope_cm-1_per_GPa": 3.2, "kinetic_energy_and_motion": "Mo 38%, O 27%, Er 27%; shifts MoO₄ groups"}, {"frequency_cm-1": 178, "symmetry": "Bu", "allowed_in": "infrared", "gruneisen_parameter": 1.84, "slope_cm-1_per_GPa": 4.0, "kinetic_energy_and_motion": "Cl 48%, Er 33%"}, {"frequency_cm-1": 185, "symmetry": "Ag", "allowed_in": "Raman", "gruneisen_parameter": 2.18, "slope_cm-1_per_GPa": 4.9, "kinetic_energy_and_motion": "Mo 54%, O 38%; shifts MoO₄ groups"}, {"frequency_cm-1": 189, "symmetry": "Bg", "allowed_in": "Raman", "gruneisen_parameter": -0.34, "slope_cm-1_per_GPa": -0.8, "kinetic_energy_and_motion": "O 91%; turns MoO₄ groups"}, {"frequency_cm-1": 219, "symmetry": "Ag", "allowed_in": "Raman", "gruneisen_parameter": 1.55, "slope_cm-1_per_GPa": 4.2, "kinetic_energy_and_motion": "Cl 71%, O 15%"}, {"frequency_cm-1": 223, "symmetry": "Bu", "allowed_in": "infrared", "gruneisen_parameter": 1.76, "slope_cm-1_per_GPa": 4.8, "kinetic_energy_and_motion": "Cl 76%"}, {"frequency_cm-1": 226, "symmetry": "Bg", "allowed_in": "Raman", "gruneisen_parameter": 1.76, "slope_cm-1_per_GPa": 4.8, "kinetic_energy_and_motion": "O 46%, Mo 33%, Er 20%"}, {"frequency_cm-1": 234, "symmetry": "Bu", "allowed_in": "infrared", "gruneisen_parameter": 0.68, "slope_cm-1_per_GPa": 1.9, "kinetic_energy_and_motion": "O 93%; turns MoO₄ groups"}, {"frequency_cm-1": 236, "symmetry": "Au", "allowed_in": "infrared", "gruneisen_parameter": 2.83, "slope_cm-1_per_GPa": 8.1, "kinetic_energy_and_motion": "O 75%; turns MoO₄ groups"}, {"frequency_cm-1": 241, "symmetry": "Ag", "allowed_in": "Raman", "gruneisen_parameter": 1.03, "slope_cm-1_per_GPa": 3.0, "kinetic_energy_and_motion": "Cl 91%"}, {"frequency_cm-1": 267, "symmetry": "Au", "allowed_in": "infrared", "gruneisen_parameter": -0.61, "slope_cm-1_per_GPa": -2.0, "kinetic_energy_and_motion": "O 85%; bends MoO₄ groups"}, {"frequency_cm-1": 286, "symmetry": "Bu", "allowed_in": "infrared", "gruneisen_parameter": -0.63, "slope_cm-1_per_GPa": -2.2, "kinetic_energy_and_motion": "O 87%; bends MoO₄ groups"}, {"frequency_cm-1": 296, "symmetry": "Bg", "allowed_in": "Raman", "gruneisen_parameter": -0.34, "slope_cm-1_per_GPa": -1.2, "kinetic_energy_and_motion": "O 96%; bends MoO₄ groups"}, {"frequency_cm-1": 310, "symmetry": "Ag", "allowed_in": "Raman", "gruneisen_parameter": 0.07, "slope_cm-1_per_GPa": 0.3, "kinetic_energy_and_motion": "O 87%; bends MoO₄ groups"}, {"frequency_cm-1": 331, "symmetry": "Au", "allowed_in": "infrared", "gruneisen_parameter": -0.05, "slope_cm-1_per_GPa": -0.2, "kinetic_energy_and_motion": "O 96%; bends MoO₄ groups"}, {"frequency_cm-1": 340, "symmetry": "Bg", "allowed_in": "Raman", "gruneisen_parameter": 0.66, "slope_cm-1_per_GPa": 2.7, "kinetic_energy_and_motion": "O 93%; bends MoO₄ groups"}, {"frequency_cm-1": 343, "symmetry": "Bu", "allowed_in": "infrared", "gruneisen_parameter": 0.15, "slope_cm-1_per_GPa": 0.6, "kinetic_energy_and_motion": "O 85%; bends MoO₄ groups"}, {"frequency_cm-1": 365, "symmetry": "Ag", "allowed_in": "Raman", "gruneisen_parameter": 0.6, "slope_cm-1_per_GPa": 2.6, "kinetic_energy_and_motion": "O 94%; bends MoO₄ groups"}, {"frequency_cm-1": 402, "symmetry": "Bu", "allowed_in": "infrared", "gruneisen_parameter": 0.99, "slope_cm-1_per_GPa": 4.9, "kinetic_energy_and_motion": "O 78%, Mo 16%; bends MoO₄ groups"}, {"frequency_cm-1": 403, "symmetry": "Ag", "allowed_in": "Raman", "gruneisen_parameter": 0.84, "slope_cm-1_per_GPa": 4.1, "kinetic_energy_and_motion": "O 85%; bends MoO₄ groups"}, {"frequency_cm-1": 772, "symmetry": "Au", "allowed_in": "infrared", "gruneisen_parameter": 0.6, "slope_cm-1_per_GPa": 5.7, "kinetic_energy_and_motion": "O 80%, Mo 20%; stretches Mo–O antisymmetrically"}, {"frequency_cm-1": 825, "symmetry": "Bg", "allowed_in": "Raman", "gruneisen_parameter": 0.56, "slope_cm-1_per_GPa": 5.7, "kinetic_energy_and_motion": "O 83%, Mo 17%; stretches Mo–O antisymmetrically"}, {"frequency_cm-1": 827, "symmetry": "Bu", "allowed_in": "infrared", "gruneisen_parameter": 0.64, "slope_cm-1_per_GPa": 6.5, "kinetic_energy_and_motion": "O 80%, Mo 20%; stretches Mo–O antisymmetrically"}, {"frequency_cm-1": 841, "symmetry": "Ag", "allowed_in": "Raman", "gruneisen_parameter": 0.67, "slope_cm-1_per_GPa": 6.9, "kinetic_energy_and_motion": "O 81%, Mo 19%; stretches Mo–O antisymmetrically"}, {"frequency_cm-1": 872, "symmetry": "Ag", "allowed_in": "Raman", "gruneisen_parameter": 0.71, "slope_cm-1_per_GPa": 7.5, "kinetic_energy_and_motion": "O 79%, Mo 21%; stretches Mo–O antisymmetrically"}, {"frequency_cm-1": 914, "symmetry": "Bu", "allowed_in": "infrared", "gruneisen_parameter": 0.73, "slope_cm-1_per_GPa": 8.1, "kinetic_energy_and_motion": "O 83%, Mo 17%; stretches Mo–O antisymmetrically"}, {"frequency_cm-1": 964, "symmetry": "Bu", "allowed_in": "infrared", "gruneisen_parameter": 0.59, "slope_cm-1_per_GPa": 6.9, "kinetic_energy_and_motion": "O 99%; stretches Mo–O symmetrically"}, {"frequency_cm-1": 972, "symmetry": "Ag", "allowed_in": "Raman", "gruneisen_parameter": 0.61, "slope_cm-1_per_GPa": 7.2, "kinetic_energy_and_motion": "O 99%; stretches Mo–O symmetrically"}], "bulk_modulus_GPa": 82, "percent_change_of_axes_for_1_percent_of_volume": {"a": 0.22, "b": 0.35, "c": 0.4}}, "ground_state": {"method": "r²SCAN", "program": "our DFT code", "energy_above_hull_meV_per_atom": 0, "magnetic_order_without_4f_moments": "none"}, "notes_on_the_results": {"notes": ["A separate calculation of its harmonic spectrum, by frozen waves, found no imaginary mode at its own wavevectors."]}, "run_times": {"this_property": ["Our DFT code, r²SCAN relaxation in a fixed cell, 9 runs (14 atoms, 180 k-points): from 14 s (3 steps) to 29 s (6 steps) on 16 vCPUs (AMD EPYC), summing to 3.1 min.", "Our DFT code, r²SCAN DFPT Γ-point phonons with their ground state, 3 runs (14 atoms, 48 k-points): 2.5 to 5.8 min each on 16 vCPUs, summing to 11 min.", "Together these used 3.7 vCPU-hours."]}}